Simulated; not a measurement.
{"formula": "K3Na4Si3(BF4)F18", "space_group": "Imm2", "property": "Raman spectrum", "method": {"name": "harmonic modes at Γ, from force constants, Born charges and Raman tensors by perturbation theory in r²SCAN, with Placzek's formula for a powder's areas at 532 nm and 300 K, off resonance", "program": "The DFT code, with our own scripts for the modes, their symmetries and their areas", "known_error": "In our tests on 40 insulators, half of 110 measured Raman lines were met within 1.4%, and nine in ten within 7%; the line of largest area was the one that is measured strongest in 8 of 10 crystals (whose spectra we took from memory), and no efficiency was set against a measured one."}, "notes": ["Strongest means of largest area. Widths aren't calculated, and a narrow line may stand taller.", "A mode whose frequency is imaginary or zero has no Raman strength.", "Only a few kinds of bond are examined in naming a mode's motion, so it may also stretch others.", "A negative frequency is an imaginary one.", "Stability away from Γ wasn't calculated.", "The remaining notes are on the crystal's structure and ground state.", "The gap of a halide in r²SCAN is typically 25 to 35% too narrow, by our tests."], "caution": "Some of these results are doubtful; see the notes after them.", "structure": {"cell": {"a": 5.515, "b": 17.056, "c": 9.086}, "sites": [["K", "2a", 0, 0, 0], ["K", "4d", 0, 0.3739, 0.161], ["Na", "4d", 0, 0.1423, 0.3403], ["Na", "4d", 0, 0.33, 0.5934], ["Si", "2b", 0, 0.5, 0.7377], ["Si", "4d", 0, 0.2133, 0.9262], ["B", "2a", 0, 0, 0.6304], ["F", "2b", 0, 0.5, 0.5505], ["F", "2b", 0, 0.5, 0.9209], ["F", "4c", 0.2077, 0, 0.7201], ["F", "4d", 0, 0.0678, 0.5442], ["F", "4d", 0, 0.2026, 0.1137], ["F", "4d", 0, 0.2252, 0.743], ["F", "8e", 0.2164, 0.4289, 0.7318], ["F", "8e", 0.2181, 0.2827, 0.9456], ["F", "8e", 0.2181, 0.1436, 0.9137]], "relaxed_in": "r²SCAN", "starting_structure": "a measured one from the Crystallography Open Database"}, "values": {"lines_allowed_by_symmetry": 96, "strongest_line_cm-1": 659, "strongest_line_percent_of_area": 28, "strongest_line_efficiency_1e-9_per_cm_per_sr": 5.3, "total_efficiency_1e-9_per_cm_per_sr": 19, "lines": [{"frequency_cm-1": -27, "symmetry": "A2", "area_percent_of_strongest": null, "kinetic_energy_and_motion": "F 89%; turns SiF₆ groups"}, {"frequency_cm-1": -8, "symmetry": "B1", "area_percent_of_strongest": null, "kinetic_energy_and_motion": "F 90%; turns SiF₆ groups"}, {"frequency_cm-1": 26, "symmetry": "A2", "area_percent_of_strongest": null, "kinetic_energy_and_motion": "F 72%, Na 19%; turns SiF₆ groups"}, {"frequency_cm-1": 44, "symmetry": "B2", "area_percent_of_strongest": null, "kinetic_energy_and_motion": "F 64%, K 19%; turns SiF₆ groups"}, {"frequency_cm-1": 44, "symmetry": "B1", "area_percent_of_strongest": null, "kinetic_energy_and_motion": "F 69%, Na 18%; turns SiF₆ groups"}, {"frequency_cm-1": 61, "symmetry": "A1", "area_percent_of_strongest": 2, "kinetic_energy_and_motion": "F 60%, K 22%"}, {"frequency_cm-1": 63, "symmetry": "B2", "area_percent_of_strongest": "<1", "kinetic_energy_and_motion": "F 79%"}, {"frequency_cm-1": 65, "symmetry": "B1", "area_percent_of_strongest": "<1", "kinetic_energy_and_motion": "F 88%; shifts BF₄ groups"}, {"frequency_cm-1": 69, "symmetry": "B2", "area_percent_of_strongest": "<1", "kinetic_energy_and_motion": "F 70%, K 28%"}, {"frequency_cm-1": 72, "symmetry": "A2", "area_percent_of_strongest": "<1", "kinetic_energy_and_motion": "F 92%; turns SiF₆ groups"}, {"frequency_cm-1": 72, "symmetry": "A1", "area_percent_of_strongest": 3, "kinetic_energy_and_motion": "F 82%"}, {"frequency_cm-1": 79, "symmetry": "B1", "area_percent_of_strongest": "<1", "kinetic_energy_and_motion": "F 79%"}, {"frequency_cm-1": 80, "symmetry": "A2", "area_percent_of_strongest": 1, "kinetic_energy_and_motion": "F 58%, K 36%"}, {"frequency_cm-1": 83, "symmetry": "B2", "area_percent_of_strongest": "<1", "kinetic_energy_and_motion": "F 74%, K 19%"}, {"frequency_cm-1": 92, "symmetry": "B1", "area_percent_of_strongest": 2, "kinetic_energy_and_motion": "F 73%, K 22%"}, {"frequency_cm-1": 93, "symmetry": "A2", "area_percent_of_strongest": 1, "kinetic_energy_and_motion": "F 82%; shifts SiF₆ groups"}, {"frequency_cm-1": 99, "symmetry": "A1", "area_percent_of_strongest": 3, "kinetic_energy_and_motion": "F 67%"}, {"frequency_cm-1": 102, "symmetry": "B1", "area_percent_of_strongest": 1, "kinetic_energy_and_motion": "F 55%, K 36%"}, {"frequency_cm-1": 106, "symmetry": "A1", "area_percent_of_strongest": 1, "kinetic_energy_and_motion": "K 67%, F 25%"}, {"frequency_cm-1": 111, "symmetry": "B2", "area_percent_of_strongest": "<1", "kinetic_energy_and_motion": "K 43%, F 43%"}, {"frequency_cm-1": 111, "symmetry": "A1", "area_percent_of_strongest": 5, "kinetic_energy_and_motion": "F 60%, Na 18%, Si 16%; shifts SiF₆ groups"}, {"frequency_cm-1": 114, "symmetry": "B2", "area_percent_of_strongest": 2, "kinetic_energy_and_motion": "F 56%, K 19%"}, {"frequency_cm-1": 117, "symmetry": "A2", "area_percent_of_strongest": 1, "kinetic_energy_and_motion": "F 57%, K 43%"}, {"frequency_cm-1": 123, "symmetry": "B2", "area_percent_of_strongest": 1, "kinetic_energy_and_motion": "K 78%, F 16%"}, {"frequency_cm-1": 131, "symmetry": "B1", "area_percent_of_strongest": "<1", "kinetic_energy_and_motion": "F 59%, K 36%"}, {"frequency_cm-1": 136, "symmetry": "A1", "area_percent_of_strongest": 3, "kinetic_energy_and_motion": "K 73%"}, {"frequency_cm-1": 138, "symmetry": "B2", "area_percent_of_strongest": "<1", "kinetic_energy_and_motion": "F 68%, Si 19%; shifts SiF₆ groups"}, {"frequency_cm-1": 140, "symmetry": "B1", "area_percent_of_strongest": 3, "kinetic_energy_and_motion": "K 53%, F 37%"}, {"frequency_cm-1": 151, "symmetry": "A1", "area_percent_of_strongest": 2, "kinetic_energy_and_motion": "K 87%"}, {"frequency_cm-1": 154, "symmetry": "B2", "area_percent_of_strongest": "<1", "kinetic_energy_and_motion": "K 53%, F 37%"}, {"frequency_cm-1": 161, "symmetry": "B2", "area_percent_of_strongest": "<1", "kinetic_energy_and_motion": "Na 62%, F 35%"}, {"frequency_cm-1": 166, "symmetry": "A1", "area_percent_of_strongest": "<1", "kinetic_energy_and_motion": "Na 73%, F 16%"}, {"frequency_cm-1": 171, "symmetry": "B1", "area_percent_of_strongest": "<1", "kinetic_energy_and_motion": "Na 59%, F 38%"}, {"frequency_cm-1": 173, "symmetry": "A2", "area_percent_of_strongest": "<1", "kinetic_energy_and_motion": "Na 65%, F 34%"}, {"frequency_cm-1": 201, "symmetry": "B2", "area_percent_of_strongest": "<1", "kinetic_energy_and_motion": "Na 78%, F 18%"}, {"frequency_cm-1": 204, "symmetry": "A1", "area_percent_of_strongest": "<1", "kinetic_energy_and_motion": "Na 67%, F 30%"}, {"frequency_cm-1": 208, "symmetry": "B2", "area_percent_of_strongest": "<1", "kinetic_energy_and_motion": "Na 85%"}, {"frequency_cm-1": 218, "symmetry": "A1", "area_percent_of_strongest": "<1", "kinetic_energy_and_motion": "Na 79%, F 17%"}, {"frequency_cm-1": 223, "symmetry": "A2", "area_percent_of_strongest": "<1", "kinetic_energy_and_motion": "Na 79%, F 21%"}, {"frequency_cm-1": 241, "symmetry": "B1", "area_percent_of_strongest": "<1", "kinetic_energy_and_motion": "Na 69%, F 30%"}, {"frequency_cm-1": 242, "symmetry": "B2", "area_percent_of_strongest": "<1", "kinetic_energy_and_motion": "Na 85%"}, {"frequency_cm-1": 248, "symmetry": "A1", "area_percent_of_strongest": "<1", "kinetic_energy_and_motion": "Na 91%"}, {"frequency_cm-1": 253, "symmetry": "B1", "area_percent_of_strongest": "<1", "kinetic_energy_and_motion": "F 99%; bends SiF₆ groups"}, {"frequency_cm-1": 255, "symmetry": "B1", "area_percent_of_strongest": "<1", "kinetic_energy_and_motion": "F 90%; bends SiF₆ groups"}, {"frequency_cm-1": 258, "symmetry": "A2", "area_percent_of_strongest": "<1", "kinetic_energy_and_motion": "F 98%; bends SiF₆ groups"}, {"frequency_cm-1": 265, "symmetry": "B2", "area_percent_of_strongest": "<1", "kinetic_energy_and_motion": "F 98%; bends SiF₆ groups"}, {"frequency_cm-1": 270, "symmetry": "B2", "area_percent_of_strongest": "<1", "kinetic_energy_and_motion": "F 95%; bends SiF₆ groups"}, {"frequency_cm-1": 278, "symmetry": "A1", "area_percent_of_strongest": "<1", "kinetic_energy_and_motion": "F 85%; bends SiF₆ groups"}, {"frequency_cm-1": 280, "symmetry": "A2", "area_percent_of_strongest": "<1", "kinetic_energy_and_motion": "F 95%; bends SiF₆ groups"}, {"frequency_cm-1": 288, "symmetry": "B1", "area_percent_of_strongest": "<1", "kinetic_energy_and_motion": "F 90%; bends SiF₆ groups"}, {"frequency_cm-1": 291, "symmetry": "A2", "area_percent_of_strongest": "<1", "kinetic_energy_and_motion": "F 86%; bends SiF₆ groups"}, {"frequency_cm-1": 353, "symmetry": "A1", "area_percent_of_strongest": 7, "kinetic_energy_and_motion": "F 99%; bends BF₄ groups"}, {"frequency_cm-1": 364, "symmetry": "A2", "area_percent_of_strongest": 7, "kinetic_energy_and_motion": "F 100%; bends BF₄ groups"}, {"frequency_cm-1": 392, "symmetry": "A2", "area_percent_of_strongest": "<1", "kinetic_energy_and_motion": "F 100%; bends SiF₆ groups"}, {"frequency_cm-1": 392, "symmetry": "A1", "area_percent_of_strongest": 5, "kinetic_energy_and_motion": "F 99%; bends SiF₆ groups"}, {"frequency_cm-1": 393, "symmetry": "B2", "area_percent_of_strongest": "<1", "kinetic_energy_and_motion": "F 99%; bends SiF₆ groups"}, {"frequency_cm-1": 396, "symmetry": "B1", "area_percent_of_strongest": "<1", "kinetic_energy_and_motion": "F 100%; bends SiF₆ groups"}, {"frequency_cm-1": 398, "symmetry": "A1", "area_percent_of_strongest": 7, "kinetic_energy_and_motion": "F 98%; bends SiF₆ groups"}, {"frequency_cm-1": 400, "symmetry": "B1", "area_percent_of_strongest": 15, "kinetic_energy_and_motion": "F 100%; bends SiF₆ groups"}, {"frequency_cm-1": 401, "symmetry": "B2", "area_percent_of_strongest": 6, "kinetic_energy_and_motion": "F 99%; bends SiF₆ groups"}, {"frequency_cm-1": 409, "symmetry": "B2", "area_percent_of_strongest": 5, "kinetic_energy_and_motion": "F 99%; bends SiF₆ groups"}, {"frequency_cm-1": 409, "symmetry": "A1", "area_percent_of_strongest": 5, "kinetic_energy_and_motion": "F 99%; bends SiF₆ groups"}, {"frequency_cm-1": 466, "symmetry": "A1", "area_percent_of_strongest": "<1", "kinetic_energy_and_motion": "F 81%, Si 19%; bends SiF₆ groups"}, {"frequency_cm-1": 470, "symmetry": "B2", "area_percent_of_strongest": "<1", "kinetic_energy_and_motion": "F 81%, Si 19%; bends SiF₆ groups"}, {"frequency_cm-1": 472, "symmetry": "B1", "area_percent_of_strongest": "<1", "kinetic_energy_and_motion": "F 83%, Si 17%; bends SiF₆ groups"}, {"frequency_cm-1": 476, "symmetry": "A2", "area_percent_of_strongest": 2, "kinetic_energy_and_motion": "F 85%; bends SiF₆ groups"}, {"frequency_cm-1": 477, "symmetry": "A1", "area_percent_of_strongest": "<1", "kinetic_energy_and_motion": "F 84%; bends SiF₆ groups"}, {"frequency_cm-1": 482, "symmetry": "B1", "area_percent_of_strongest": 2, "kinetic_energy_and_motion": "F 77%, Si 21%; bends SiF₆ groups"}, {"frequency_cm-1": 485, "symmetry": "A1", "area_percent_of_strongest": 7, "kinetic_energy_and_motion": "F 95%; stretches Si–F antisymmetrically"}, {"frequency_cm-1": 491, "symmetry": "A1", "area_percent_of_strongest": 4, "kinetic_energy_and_motion": "F 84%, Si 16%; bends SiF₆ groups"}, {"frequency_cm-1": 491, "symmetry": "A2", "area_percent_of_strongest": 7, "kinetic_energy_and_motion": "F 94%; stretches Si–F antisymmetrically"}, {"frequency_cm-1": 491, "symmetry": "B1", "area_percent_of_strongest": 1, "kinetic_energy_and_motion": "F 95%; stretches Si–F antisymmetrically"}, {"frequency_cm-1": 496, "symmetry": "B2", "area_percent_of_strongest": "<1", "kinetic_energy_and_motion": "F 87%; bends SiF₆ groups"}, {"frequency_cm-1": 496, "symmetry": "A2", "area_percent_of_strongest": 1, "kinetic_energy_and_motion": "F 99%; stretches Si–F antisymmetrically"}, {"frequency_cm-1": 502, "symmetry": "B2", "area_percent_of_strongest": "<1", "kinetic_energy_and_motion": "F 81%, Si 17%; bends SiF₆ groups"}, {"frequency_cm-1": 505, "symmetry": "B2", "area_percent_of_strongest": "<1", "kinetic_energy_and_motion": "F 93%; stretches Si–F antisymmetrically"}, {"frequency_cm-1": 508, "symmetry": "A1", "area_percent_of_strongest": 1, "kinetic_energy_and_motion": "F 98%; stretches Si–F antisymmetrically"}, {"frequency_cm-1": 519, "symmetry": "A1", "area_percent_of_strongest": 2, "kinetic_energy_and_motion": "F 92%; bends BF₄ groups"}, {"frequency_cm-1": 519, "symmetry": "B1", "area_percent_of_strongest": 2, "kinetic_energy_and_motion": "F 92%; bends BF₄ groups"}, {"frequency_cm-1": 544, "symmetry": "B2", "area_percent_of_strongest": 2, "kinetic_energy_and_motion": "F 91%; bends BF₄ groups"}, {"frequency_cm-1": 659, "symmetry": "A1", "area_percent_of_strongest": 100, "kinetic_energy_and_motion": "F 98%; stretches Si–F symmetrically"}, {"frequency_cm-1": 660, "symmetry": "B2", "area_percent_of_strongest": 12, "kinetic_energy_and_motion": "F 98%; stretches Si–F symmetrically"}, {"frequency_cm-1": 665, "symmetry": "A1", "area_percent_of_strongest": 70, "kinetic_energy_and_motion": "F 99%; stretches Si–F symmetrically"}, {"frequency_cm-1": 708, "symmetry": "B1", "area_percent_of_strongest": "<1", "kinetic_energy_and_motion": "Si 60%, F 40%; stretches Si–F antisymmetrically"}, {"frequency_cm-1": 719, "symmetry": "B2", "area_percent_of_strongest": "<1", "kinetic_energy_and_motion": "Si 58%, F 41%; stretches Si–F antisymmetrically"}, {"frequency_cm-1": 726, "symmetry": "B1", "area_percent_of_strongest": "<1", "kinetic_energy_and_motion": "Si 61%, F 38%; stretches Si–F antisymmetrically"}, {"frequency_cm-1": 728, "symmetry": "A1", "area_percent_of_strongest": 2, "kinetic_energy_and_motion": "Si 57%, F 43%; stretches Si–F antisymmetrically"}, {"frequency_cm-1": 728, "symmetry": "A2", "area_percent_of_strongest": "<1", "kinetic_energy_and_motion": "Si 62%, F 38%; stretches Si–F antisymmetrically"}, {"frequency_cm-1": 742, "symmetry": "A1", "area_percent_of_strongest": "<1", "kinetic_energy_and_motion": "Si 60%, F 40%; stretches Si–F antisymmetrically"}, {"frequency_cm-1": 764, "symmetry": "B2", "area_percent_of_strongest": 1, "kinetic_energy_and_motion": "Si 61%, F 38%; stretches Si–F antisymmetrically"}, {"frequency_cm-1": 777, "symmetry": "A1", "area_percent_of_strongest": 18, "kinetic_energy_and_motion": "F 75%, Si 24%; stretches B–F symmetrically"}, {"frequency_cm-1": 783, "symmetry": "A1", "area_percent_of_strongest": 13, "kinetic_energy_and_motion": "F 62%, Si 38%; stretches Si–F antisymmetrically"}, {"frequency_cm-1": 791, "symmetry": "B2", "area_percent_of_strongest": "<1", "kinetic_energy_and_motion": "Si 63%, F 37%; stretches Si–F antisymmetrically"}, {"frequency_cm-1": 1041, "symmetry": "B1", "area_percent_of_strongest": "<1", "kinetic_energy_and_motion": "B 80%, F 20%; stretches B–F antisymmetrically"}, {"frequency_cm-1": 1078, "symmetry": "A1", "area_percent_of_strongest": "<1", "kinetic_energy_and_motion": "B 78%, F 21%; stretches B–F antisymmetrically"}, {"frequency_cm-1": 1105, "symmetry": "B2", "area_percent_of_strongest": "<1", "kinetic_energy_and_motion": "B 79%, F 21%; stretches B–F antisymmetrically"}], "optical_modes_by_where_symmetry_allows_them": {"Raman": "17A2", "Raman and infrared": "29A1 + 22B1 + 28B2"}, "mean_electronic_permittivity": 1.82}, "ground_state": {"method": "r²SCAN", "program": "dft", "energy_above_hull_meV_per_atom": 0, "magnetic_order": "none"}, "notes_on_the_results": {"notes": ["Its lines under 50 cm⁻¹ aren't counted among the strongest, in the shares or in the efficiencies. They lie close to the laser's own line, and their areas go nearly as the inverse square of an unsure frequency. As calculated, and in percent of the strongest line above 50 cm⁻¹, those areas are 3 at 26, 8 at 44 and 20 at 44 cm⁻¹.", "The line at 665 cm⁻¹ is 70% as strong as the strongest, so the calculation's error could make them change places.", "In the vibration at 659 cm⁻¹, with the largest move of an atom taken as 0.1 Å, the first-order changes of length include −0.02 to +0.12 Å for Si–F (1.66 to 1.71 Å long, and changing most at 1.71), −0.10 to +0.01 Å for Na–F (2.21 to 2.42 Å long, and changing most at 2.30) and −0.05 to 0.00 Å for K–F (2.74 to 3.12 Å long, and changing most at 2.79).", "For the three strongest lines above 50 cm⁻¹, the sites with at least 15% of the kinetic energy are: F8 (34%), F9 (33%) and F5 (21%) in the A1 line at 659 cm⁻¹; F7 (67%) and F1 (20%) in the A1 line at 665 cm⁻¹; F3 (33%), F4 (28%) and Si1 (17%) in the A1 line at 777 cm⁻¹. An element's sites are numbered in the structure's order.", "The lowest frequency is too near zero to tell whether the crystal would distort, since for such a vibration a real one under 29 cm⁻¹ can't be told from an imaginary one.", "Polar modes are given at their transverse frequencies, with only the Raman area that is scattered within about 15 cm⁻¹ of those. Their longitudinal and oblique waves scatter at other frequencies, up to 1124 cm⁻¹, and are left out of the lines, the total and the shares."]}, "run_times": {"this_property": ["r²SCAN DFPT Γ-point phonons, permittivity and Born charges with their ground state (33 atoms, 24 k-points): 17 min on 16 vCPUs (Intel Xeon).", "r²SCAN DFPT Raman tensors and χ⁽²⁾ with their ground state (33 atoms, 9 k-points, 36-point k-mesh for the density and further k-points of its own for the field's response): 2.0 min on 16 vCPUs (Intel Xeon).", "Together these used 4.9 vCPU-hours."]}}